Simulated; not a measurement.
{"material": "amorphous Ta₂O₅ on InSb", "family": "amorphous insulators on silicon, germanium and other cubic channels", "design": {"channel": "InSb", "host": "Ta", "guest": null, "share": 0.1, "nitrogen": 0}, "what": "band alignment of amorphous Ta₂O₅ and InSb(001), as the mean of 10 stacks", "method": "A stack is periodic, with two abrupt interfaces on InSb(001), and has no native oxide, interlayer, hydrogen or fixed charge. Both of the channel's faces end in In. The insulator has just enough extra anions to take the electrons of the faces' cut bonds. The insulator was melted and quenched between the faces by the learned potential PET-MAD, with every mass set to 25 u, under restraints that keep the channel whole, its back bonds free of anions, the anions apart and the film unpolarised. Then r²SCAN relaxed it for up to about eight steps at one k-point, with the channel's inner planes held, and lined up the two sides by the potentials at their atoms. The insulator's edges are medians over 6 cells of the glass alone, which PET-MAD quenched and r²SCAN relaxed. They are from PBE0 with 1/ε∞ of exact exchange, in one snapshot of PET-MAD's zero-point and 300 K vibrations. The channel's edges are HSE06's at r²SCAN's lattice, with the valence edge raised as spin–orbit coupling raises r²SCAN's. The code is our DFT code, but for the channel's lattice and spin–orbit shift and the glass's ε∞, which are VASP's. The optical permittivity is from r²SCAN in VASP.", "check_against_measurements": {"summary": "This method failed its check, against internal photoemission from one group on 12 channels and photoemission from seven groups on silicon. Between channels, a change in the insulator's conduction edge over the channel's valence edge was 0.68 eV off (root mean square), where 0.5 was allowed and predicting no change gives 0.70. A change of insulator was 0.69 eV off for electrons, against 0.64, and 0.87 for holes, against 0.92. Without silica, both were about twice as far off as predicting no change. Against internal photoemission, the conduction edges of insulators other than silica lay 0.5 eV too low on silicon, on average, and 0.5 eV too high on germanium. Barriers for holes were 0.7 eV too high on average, and Al₂O₃'s and HfO₂'s on silicon 0.9 to 2.3 eV too high. Nine of the alloy channels weren't compared, SiGe among them. The channel's gap, which the barrier for electrons subtracts, is unchecked, as are the density, the permittivity and the bonds.", "properties": {}}, "caveats": ["The potential feels no long-range field, and it sets where the ions near the interface end up, and so the interface's dipole. Melting eight pairs again in r²SCAN moved their mean barriers by up to 0.7 eV, and the standard errors leave that out.", "A stack has a gap if r²SCAN gives it over 0.3 eV at its one k-point. The others are averaged in, and the mean is unsound if they are the majority.", "By our own rule, a cell is partly crystallised if its cations' strongest Bragg peak is over half a perfect crystal's. Glassy ones have 0.15 to 0.4 of it, and some lie between.", "The hybrid's gaps of these glasses can miss those of real films by about 2 eV either way. Silica's is 9.9 eV against a measured 8.9 (Afanas'ev and Stesmans, 2000)."], "caution": "Some of these results are doubtful; see the notes after them.", "percent_of_stacks_with_a_gap": 100.0, "channel_gap_ev": 0.017, "values": {"electron_barrier_ev": 2.352, "hole_barrier_ev": 3.311, "insulator_gap_ev": 5.679, "density_g_cm3": 6.855, "optical_permittivity": 3.909}, "standard_errors_of_sampling": {"electron_barrier_ev": 0.095, "hole_barrier_ev": 0.102, "insulator_gap_ev": 0.109, "density_g_cm3": 0.17, "optical_permittivity": 0.118}, "standard_deviation_between_stacks_ev": 0.253, "with_the_glass_edges_from": {"r2scan": {"electron_barrier_ev": 1.63, "hole_barrier_ev": 2.366}, "hse06": {"electron_barrier_ev": 2.009, "hole_barrier_ev": 3.042}, "dielectric_dependent_pbe0_at_rest": {"electron_barrier_ev": 2.394, "hole_barrier_ev": 3.47}}, "partly_crystallised_but_counted_with_the_rest": {"stacks": "0 of 10", "cells_of_the_glass": "0 of 6"}, "definitions": "The barrier for holes is the channel's valence edge less the insulator's, and that for electrons is the insulator's conduction edge less the channel's. By our own rule, the glass's valence edge passes over one filled level for every 20 anions, which in oxides usually puts it 0.2 to 0.7 eV under the highest, and with nitrogen can put it further. Its conduction edge passes over up to as many empty levels that are spread over fewer than ten atoms.", "notes_on_the_results": {"caveats": ["The channel has next to no gap in this calculation, and any that the real one has would lower the barrier for electrons."]}, "run_times": ["r²SCAN and HSE06 on the channel's crystal in our DFT code (8 atoms): 59 s on 16 vCPUs (AMD EPYC).", "melt, quench and vibrations of the glass with PET-MAD, 6 runs (98 atoms): 900 to 1,981 s each on 4 vCPUs (AMD EPYC, Intel Xeon).", "r²SCAN relaxation of the glass in our DFT code, 6 runs (98 atoms): 135 to 507 s each on 16 vCPUs (AMD EPYC, Intel Xeon).", "levels of the glass in our DFT code, once with HSE06 and twice with dielectric-dependent PBE0, 6 runs (98 atoms): 205 to 414 s each on 16 vCPUs (AMD EPYC).", "melt and quench of the insulator on the channel with PET-MAD, 10 runs (268 atoms): 643 to 1,866 s each on 16 vCPUs (AMD EPYC, Intel Xeon).", "r²SCAN relaxation of the stack in our DFT code, 10 runs (268 atoms): 347 to 1,043 s each on 16 vCPUs (AMD EPYC, Intel Xeon)."]}